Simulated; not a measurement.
{"formula": "CaTiSiO5", "space_group": "C2/c", "property": "surface energy and band edges", "of": {"face": "(1 1 0)", "termination": "O, with CaSiO at 1.48 Å beneath it as cut"}, "method": {"name": "r²SCAN on a slab, with HSE06 for the band edges that are marked so", "program": "dft", "known_error": "In our tests on ten faces, ionisation energies were on average 0.4 eV off in HSE06 and 0.8 in r²SCAN, and up to 1.1 and 1.7 too low (MgO), and seven faces' affinities 0.3 and 0.4 eV off on average, and up to 0.9 and 1.2; the surface energy is untested."}, "notes": ["The band edges are the crystal's own, and leave out the face's states in the gap.", "The cut isn't flat, but goes round some atoms.", "The cut breaks 16.1 Ca–O (2.41 to 2.43 Å) and 5.4 Ti–O (1.99 Å) bonds per nm², for the two new faces together.", "The slab is bare and stoichiometric. A learned potential (PET-OMat) chose its cut and starting positions, from which r²SCAN relaxed it, with its middle held. A reconstruction may have been missed.", "The remaining notes are on the crystal's structure and ground state.", "A measured crystal that otherwise matches it is reported with a distortion to a lower symmetry, which the calculated one lacks.", "In a wide-gap oxide of Ti, V, Nb, Ta, Mo or W, the gap in r²SCAN is typically 0 to 15% below the measured edge of absorption, by our tests."], "structure": {"cell": {"a": 6.574, "b": 8.697, "c": 7.038, "beta": 113.81}, "sites": [["Ca", "4e", 0, 0.3296, 0.25], ["Ti", "4a", 0, 0, 0], ["Si", "4e", 0, 0.681, 0.25], ["O", "4e", 0, 0.0702, 0.25], ["O", "8f", 0.1013, 0.2125, 0.6169], ["O", "8f", 0.1853, 0.4352, 0.9102]], "relaxed_in": "r²SCAN", "starting_structure": "a calculated one from the Materials Project", "slab": {"atoms": 80, "thickness_A": 24.7, "surface_cell": {"a": 5.45, "b": 7.04, "gamma": 104.1}}}, "values": {"surface_energy_J_per_m2": 1.19, "ionisation_energy_eV": 7.97, "electron_affinity_eV": 4.5, "ionisation_energy_hse06_eV": 8.83, "electron_affinity_hse06_eV": 4.14, "gap_at_face_eV": 2.62, "filled_surface_states_above_valence_top_eV": 0.84, "tensile_surface_stress_averaged_over_directions_N_per_m": 2.0, "outer_atoms_move_out_from_slab_middle_A": {"O": -0.34}}, "ground_state": {"method": "r²SCAN", "program": "dft", "energy_above_hull_meV_per_atom": 0, "magnetic_order": "none"}, "run_times": {"this_property": ["The learned potential PET-OMat, first guess at the structure, which DFT may not use (16 atoms): 9 s on 4 vCPUs (Intel Xeon).", "The learned potential PET-OMat, screening and relaxations of candidate slabs, 3 runs (at most 128 atoms): from 3.2 min (1 face) to 9.9 min (14 faces) on 16 vCPUs, summing to 18 min.", "r²SCAN relaxation in a fixed cell, 6 runs (cell with vacuum): from 25 s (48 atoms, 9 k-points, 8 steps) to 84 s (80 atoms, 9 k-points, 7 steps) on 16 vCPUs (AMD EPYC), summing to 4.4 min.", "r²SCAN single point, 9 runs (cell with vacuum): from 12 s (48 atoms, 6 k-points) to 46 s (80 atoms, 12 k-points) on 16 vCPUs (AMD EPYC), summing to 4.1 min.", "r²SCAN single point, 3 runs (16 atoms): from 13 s (60 k-points) to 23 s (72 k-points) on 4 vCPUs (AMD EPYC), summing to 52 s.", "r²SCAN single point with band energies, 3 runs (cell with vacuum): from 53 s (96 atoms, 9 k-points, bands at 16 k-points) to 1.8 min (80 atoms, 12 k-points, bands at 29 k-points) on 16 vCPUs (AMD EPYC), summing to 3.9 min.", "r²SCAN single point with band energies, 2 runs (16 atoms, bands at 1 k-point): 10 s (30 k-points) and 11 s (45 k-points) on 4 vCPUs (AMD EPYC).", "HSE06 single point with band energies (16 atoms, 30 k-points, bands at 5 k-points): 19 s on 16 vCPUs (AMD EPYC).", "HSE06 single point, 2 runs (cell with vacuum): 7.2 min (48 atoms, 6 k-points) and 20 min (64 atoms, 4 k-points) on 16 vCPUs (AMD EPYC).", "Together these used 15 vCPU-hours.", "These runs were for 3 cuts of its faces together."]}}